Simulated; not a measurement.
{"formula": "CsNO3", "space_group": "P3_1", "property": "elastic stiffness", "method": {"name": "r²SCAN, from the stresses under strains of about 1% with the atoms relaxed, at 0 K", "program": "dft", "known_error": "In our tests of r²SCAN on semiconductors and insulators without moments, the bulk modulus was typically 6% from the measured one (167 crystals), and the shear modulus 4%, mostly too high (57)."}, "notes": ["The constants are the independent ones, in Voigt's notation, with x along a and y in the plane of a and b.", "The first three moduli are a polycrystal's, as Hill's means of Reuss's and Voigt's bounds, and they give the sound speeds and the Debye temperature. The hydrostatic bulk modulus is a single crystal's, in the limit of zero pressure. The minimum conductivity is Cahill's estimate of what vibrations alone would carry in the same solid fully disordered, at high temperature, and isn't the crystal's.", "An elastically stable crystal can still have unstable vibrations.", "The remaining notes are on the crystal's structure and ground state.", "The gap in r²SCAN is typically 20 to 30% too narrow, by our tests."], "values": {"bulk_modulus_GPa": 20.7, "shear_modulus_GPa": 10.6, "young_modulus_GPa": 27.2, "poisson_ratio": 0.28, "elastically_stable": true, "elastic_constants_GPa": {"C11": 34.6, "C12": 13.4, "C13": 14.2, "C33": 33.6, "C44": 11.2, "C14": -0.3, "C15": 1.2}, "density_g_per_cm3": 3.69, "hydrostatic_bulk_modulus_GPa": 20.7, "bulk_modulus_bounds_GPa": [20.7, 20.7], "shear_modulus_bounds_GPa": [10.5, 10.7], "universal_anisotropy_index": 0.07, "bulk_over_shear_modulus": 1.96, "young_moduli_along_x_y_z_GPa": [26.5, 26.5, 25.2], "linear_compressibilities_along_x_y_z_per_TPa": [16.0, 16.0, 16.2], "longitudinal_sound_speed_km_per_s": 3.07, "transverse_sound_speed_km_per_s": 1.7, "mean_sound_speed_km_per_s": 1.89, "debye_temperature_K": 216, "minimum_lattice_thermal_conductivity_W_per_m_K": 0.53}, "measured": ["Measured: bulk modulus 19.2 GPa.", "Measured: density 3.6524 g/cm³ (273 K).", "Measured: density 3.685 g/cm³ (298 K).", "Measured: density 3685 kg/m³ (298 K)."], "structure": {"cell": {"a": 10.881, "c": 7.709}, "sites": [["Cs", "3a", 0.0988, 0.2208, 0], ["Cs", "3a", 0.1099, 0.5548, 0.3496], ["Cs", "3a", 0.4455, 0.2296, 0.3709], ["N", "3a", 0.0963, 0.8981, 0.1346], ["N", "3a", 0.1358, 0.5978, 0.8249], ["N", "3a", 0.4673, 0.2269, 0.9029], ["O", "3a", 0.0132, 0.2347, 0.4285], ["O", "3a", 0.0687, 0.8173, 0.2617], ["O", "3a", 0.0761, 0.4678, 0.7979], ["O", "3a", 0.1018, 0.6475, 0.9511], ["O", "3a", 0.1099, 0.1059, 0.3773], ["O", "3a", 0.2326, 0.6825, 0.7237], ["O", "3a", 0.4221, 0.3088, 0.9417], ["O", "3a", 0.4228, 0.1488, 0.7724], ["O", "3a", 0.5601, 0.2232, -0.0025]], "relaxed_in": "r²SCAN", "starting_structure": "a calculated one from the Materials Project"}, "ground_state": {"method": "r²SCAN", "program": "dft", "energy_above_hull_meV_per_atom": 0, "magnetic_order": "none"}, "run_times": {"this_property": ["r²SCAN relaxation in a fixed cell for the elastic constants, 5 runs (45 atoms, 36 k-points): from 34 s (3 steps) to 1.7 min (5 steps) on 16 vCPUs (AMD EPYC), summing to 7.0 min."]}}